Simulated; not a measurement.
{"formula": "LiAgMn2Br6", "space_group": "R3", "property": "relaxed structure and formation energy", "method": {"name": "r²SCAN+U+rVV10 (U = 1.7 eV on Mn)", "program": "dft", "known_error": "On oxides and halides with a U in our tests, it missed measured formation enthalpies by 0.03 eV per atom and volumes by 2% on average. Its competing phases and elements may have used any of our builds. Put on one zero, their energies agreed within 0.13 meV per atom in nine of ten, but about one magnetic run in fifty ended in another state."}, "notes": ["A learned potential took the relaxation's first steps, and DFT finished it. No distortion of lower symmetry was looked for, except any that an order of spins or orbitals brings, so the crystal may be unstable against one.", "The hull is built from a list of measured and predicted phases of these elements, in the same method. Most of those were relaxed by a learned potential and then loosely by DFT, which in a few left the potential's cell as it was.", "The energies of the metals with a U, and of O₂, F₂ and Cl₂, each have a shift that is fitted to measured formation enthalpies.", "A label such as Mn1 counts that element's sites, in the structure's order.", "The formation energy is relative to bcc Li, fcc Ag, Mn's fitted energy and solid Br₂.", "Our list of phases has no other structure of this formula, so none was compared.", "In our tests on five chlorides and bromides, the gap in r²SCAN with a U was up to 1.5 eV too narrow.", "r²SCAN+U+rVV10 can choose the wrong magnetic order, or give one to a crystal that really has none."], "values": {"formation_energy_eV_per_atom": -1.152, "energy_above_hull_meV_per_atom": 38, "band_gap_eV": 3.33, "gap_is_direct": false, "least_direct_gap_eV": 3.4, "density_g_per_cm3": 4.67, "volume_Å3_per_atom": 25.02, "magnetic_order": "ferrimagnetic", "kind_of_order_is_decided_in_this_method": true, "net_moment_μB_per_formula_unit": 0.0, "dimensions_of_bonding": 3, "is_polar": true, "nearest_neighbours_Å": {"Mn–Br": 2.66, "Li–Br": 2.67, "Ag–Br": 2.73}, "neighbours": {"Li": "6 Br (3 at 2.67 and 3 at 2.77 Å) [LiBr₆ octahedron, angles 83 to 100°]", "Ag": "6 Br (3 at 2.73 and 3 at 3.00 Å) [AgBr₆ octahedron, angles 79 to 105°]", "Mn1": "6 Br (3 at 2.66 and 3 at 2.75 Å) [MnBr₆ octahedron, angles 83 to 96°]", "Mn2": "6 Br (3 at 2.67 and 3 at 2.72 Å) [MnBr₆ octahedron, angles 86 to 93°]", "Br1": "2 Mn at 2.66 and 2.72 Å, 1 Li at 2.67 Å and 1 Ag at 3.00 Å", "Br2": "2 Mn at 2.67 and 2.75 Å, 1 Ag at 2.73 Å and 1 Li at 2.77 Å"}, "shortest_distances_of_other_pairs_Å": {"Li–Mn": 3.55, "Ag–Mn": 3.63}, "lowest_mixture_of_other_formulas": [{"formula": "MnBr2", "space_group": "P-3m1", "share_of_atoms": 0.45, "formation_energy_eV_per_atom": -1.259, "structure_is_from": "the Materials Project"}, {"formula": "Li2MnBr4", "space_group": "Cmmm", "share_of_atoms": 0.35, "formation_energy_eV_per_atom": -1.532, "structure_is_from": "the Materials Project"}, {"formula": "AgBr", "space_group": "Fm-3m", "share_of_atoms": 0.2, "formation_energy_eV_per_atom": -0.436, "structure_is_from": "the Materials Project"}], "energy_above_that_mixture_meV_per_atom": 38}, "structure": {"cell": {"a": 6.838, "c": 18.537}, "sites": [["Li", "3a", 0, 0, 0], ["Ag", "3a", 0, 0, 0.4888], ["Mn", "3a", 0, 0, 0.1913], ["Mn", "3a", 0, 0, 0.6845], ["Br", "9b", 0.0148, 0.6742, 0.2652], ["Br", "9b", 0.0386, 0.3455, 0.763]], "relaxed_in": "r²SCAN+U+rVV10 (U = 1.7 eV on Mn)", "before_relaxation": {"source": "a calculated one from the Alexandria database", "space_group": "R3", "cell": {"a": 6.92, "c": 18.656}, "sites": [["Li", "3a", 0, 0, 0], ["Ag", "3a", 0, 0, 0.4847], ["Mn", "3a", 0, 0, 0.1925], ["Mn", "3a", 0, 0, 0.6845], ["Br", "9b", 0.0207, 0.6803, 0.2654], ["Br", "9b", 0.0432, 0.3455, 0.763]]}}, "notes_on_the_results": {"notes": ["Through its 6 Br, Li shares a face with 1 Mn, edges with 3 Mn, and corners with 6 Ag and 3 Mn. Through its 6 Br, Ag shares a face with 1 Mn, edges with 3 Mn, and corners with 6 Li and 3 Mn. Through its 6 Br, Mn1 shares a face with 1 Li, edges with 3 Ag, and corners with 3 Li and 6 Mn (Mn–Br–Mn 133 to 140°). Through its 6 Br, Mn2 shares a face with 1 Ag, edges with 3 Li, and corners with 3 Ag and 6 Mn (Mn–Br–Mn 133 to 140°).", "Its opposed Mn moments are equal, as in an antiferromagnet, and it counts as ferrimagnetic only because no symmetry relates their sites.", "Occupations of the d shells' natural orbitals, out of 1 for each spin, with U = 1.7 eV on Mn: Mn1, majority 1.00 × 5 and minority 0.10 × 2, 0.03, 0.02 × 2; Mn2, majority 1.00 × 3, 0.99 × 2 and minority 0.10 × 2, 0.02 × 3.", "The band gap runs from the top of the valence bands at a point near k = (0, 0, 0.67) in the spin of the negative moments to the bottom of the conduction bands at Γ in the other. At their nearest, the two edges' k-points lie 0.23 Å⁻¹ apart. The least direct gap within one spin lies at Γ. Here k is in the reciprocal axes of the conventional cell."]}, "run_times": {"relaxation_and_ground_state": ["The learned potential PET-OMat, first guess at the structure, which DFT may not use (10 atoms): 11 s on 4 vCPUs (AMD EPYC).", "r²SCAN+U+rVV10 single point, 6 runs (spin-polarised): from 11 s (10 atoms, 3×3×3 k-mesh, light settings) to 24 s (20 atoms, 16 k-points, light settings) on 4 vCPUs (Intel Xeon), summing to 1.8 min.", "r²SCAN+U+rVV10 single point, 6 runs (spin-polarised): from 11 s to 40 s (both of those: 20 atoms, 16 k-points, light settings) on 16 vCPUs (Intel Xeon), summing to 1.9 min.", "r²SCAN+U+rVV10 relaxation (10 atoms, 50 k-points, spin-polarised, 5 steps): 16 s on 16 vCPUs (Intel Xeon).", "r²SCAN+U+rVV10 single point with band energies, 2 runs (10 atoms, 196 k-points, spin-polarised): 15 s (bands at 10 k-points) and 20 s (bands at 41 k-points) on 16 vCPUs (Intel Xeon).", "Together these used 52 vCPU-minutes."]}}